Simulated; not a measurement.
{"step": "AlCl3* + NiCl2* → AlCl4* + NiCl*", "face": "NiAl(100)", "about": "Part of a network of reactions for the thermal atomic layer deposition of NiAl on itself. The slab was cut from the crystal at rev-vdW-DF2's lattice (a = 2.881 Å), and is 8.6 Å thick, with its lowest 57% of atoms held and Al outermost. In rev-vdW-DF2 its surface energy is 26% above that of the lowest face that was tried, (110), at chemical potentials midway between those of the film's equilibria with its two neighbouring solids. In rev-vdW-DF2's tests of this slab with Cl, CO and an adatom, a finer k-mesh than the energies' moved an energy of adsorption by up to 0.02 eV (1.4%), a wider cell (where the site was the same) by 0.007 eV (0.4%), and more held layers by 0.03 eV (1.9%), where the percentages are of those energies' mean size.", "method": "Plane-wave PAW DFT in our DFT code. rev-vdW-DF2 made the structures and vibrations, from starts that learned potentials proposed, and r²SCAN+rVV10, optB88-vdW and RPBE are single points on those structures. optB88-vdW is close kin to rev-vdW-DF2, so their agreement shows little, and RPBE has no dispersion, so it binds large fragments too weakly. A star marks what is adsorbed. Each fragment is alone in its cell on a clean face, where a film that grows is crowded and rough. Energies are electronic, with no zero-point energy unless they say so. The slab is Al48Ni36, with its lowest 48 atoms held, in a cell of 1.00 nm² by 27.5 Å, with a dipole correction. Its k-mesh is 2×2 shifted for structures and 3×3 shifted for energies, which are extrapolated from a Gaussian smearing of 0.2 eV. Each energy had a search for lower electronic states. rev-vdW-DF2's also tested for a magnet, and the other methods have spin only where it found one. Wavenumbers are with the slab held still, so by the reduced mass the stretch of a bond to one of its atoms is too low, by up to about half where that atom is much the lighter. Reactants and products are each at their lowest found, and apart, from runs that aren't among those timed here. For a metal complex that any cycle doses, a whole silane, H2, O2, O3 and N2O, that is only among the forms in which it lands from the gas. Atoms count as bonded within 1.22 times the sum of their covalent radii plus 0.1 Å, and hollows of different stacking aren't told apart.", "search": "The learned potential PET-MAD began 18 scans and 40 guesses with the bonds half made, and refined the lowest, which it also tried at 24 other places. Another learned potential climbed from 32 copies of the lowest tops. DFT tried 4 of the lowest paths, and a lower one may exist. Moves between sites and conformers are taken to be faster than the step. One calculator jumped between all these structures, which is the likely cause of any warning on its trajectory's energy.", "known_errors": ["Against 15 barriers of small molecules on Ru, Rh, Ir and NiAl, derived from measurements (three are those of functionals that match molecular beams, one of them RPBE), the mean absolute error was 0.41 eV (46% of the mean size) in rev-vdW-DF2, 0.50 (55%) in r²SCAN+rVV10, 0.35 (39%) in optB88-vdW and 0.16 (18%) in RPBE. On average rev-vdW-DF2 put the 7 from the gas 0.56 eV (77%) too low, the 5 splittings on the surface 0.29 eV (31%) too low and the 3 recombinations 0.28 eV (22%) too high. In rev-vdW-DF2, 29 differences between them of over 0.2 eV (0.87 on average) were 58% off, and 86% had the right sign. So rev-vdW-DF2 missed our pass mark (0.2 eV and 25%, with differences under 50% off and 85% right in sign). RPBE met it. Trends between faces are barely tested. No measured case had a halogen, a precursor or a large ligand, or was on Mo or a silicide.", "In all 26 whole reactions that were checked against tabulated enthalpies (of metal halides, carbonyls and RuO₄), all four methods put the way from the gaseous precursor to the film too far uphill, by a mean 1.6 to 1.9 eV a molecule (47% to 57% of the mean size). Their spread doesn't show this error, and how it's shared among the steps is unknown.", "A random 162 steps were searched again on PET-MAD alone, about three times as hard and from another seed. In rev-vdW-DF2 its top was over 0.1 eV lower (about 14% of a typical barrier) in 24, and that much higher in 11. Only 10 of the lower ones were converged saddles that lead to the products, and those were at most 0.5 eV lower.", "As a test of the program alone, VASP made r²SCAN+rVV10 single points on the same structures for 1099 steps of smaller fragments without spin. Its barriers differed from our DFT code's by a mean 0.004 eV (0.6% of their mean size), and by at most 0.03."], "outcome": "The top is a saddle that was converged on DFT's forces, with a negative curvature along its mode. DFT relaxations from its two sides gave the structures before and after it. Those could stop at 0.05 eV/Å, so either may be a shelf and no true minimum.", "top_above_the_reactants_eV": {"rev-vdW-DF2": 0.77, "r²SCAN+rVV10": 0.85, "optB88-vdW": 0.78, "RPBE": 0.93, "range": "0.16 eV, 19% of their mean size (0.08 eV without RPBE)"}, "reaction_energy_eV": {"rev-vdW-DF2": 0.25, "r²SCAN+rVV10": 0.36, "optB88-vdW": 0.25, "RPBE": 0.32, "range": "0.11 eV, 37% of their mean size (0.11 eV without RPBE)", "signs": "agree"}, "rates": {"about": "By transition-state theory, at kT/h over the highest in free energy of the top and the two sides, with no tunnelling, diffusion or count of equivalent paths. Where two fragments meet, a constant is per site, and is to be multiplied by both coverages. The adsorbate's atoms vibrate harmonically on a rigid slab, with imaginary modes and those under 50 cm⁻¹ raised to that, which understates the entropy of what is loosely bound.", "°C": [200, 300, 400], "forward": {"rev-vdW-DF2_zero_point_change_to_the_top_eV": -0.01, "rev-vdW-DF2_prefactor_over_the_top_at_300_°C_per_s": "4.0e+12", "log10_rate_constant_per_s": {"rev-vdW-DF2": [4.5, 5.9, 6.9], "r²SCAN+rVV10": [3.6, 5.2, 6.3], "optB88-vdW": [4.4, 5.9, 6.9], "RPBE": [2.8, 4.5, 5.7], "range": [1.7, 1.4, 1.2], "range_without_RPBE": [0.9, 0.7, 0.6]}}, "backward": {"rev-vdW-DF2_zero_point_change_to_the_top_eV": -0.01, "rev-vdW-DF2_prefactor_over_the_top_at_300_°C_per_s": "4.9e+12", "log10_rate_constant_per_s": {"rev-vdW-DF2": [7.2, 8.1, 8.8], "r²SCAN+rVV10": [7.5, 8.4, 9.1], "optB88-vdW": [7.1, 8.1, 8.8], "RPBE": [6.3, 7.4, 8.2], "range": [1.2, 1.0, 0.9], "range_without_RPBE": [0.4, 0.3, 0.3]}}}, "in_rev-vdW-DF2": {"apart": {"AlCl3*": "Al to 1 Al; Cl to 1 Al (×2)", "NiCl2*": "Ni to 4 Al and 1 Ni; Cl to 1 Al (×2)", "AlCl4*": "Al to 1 Al; Cl to 1 Al (×3)", "NiCl*": "Ni to 4 Al and 1 Ni; Cl to 1 Al"}, "along_the_path": {"before": {"eV_against_the_top_on_the_structures_mesh": -0.19, "parting_Ni5–Cl7_Å": 2.31, "forming_Al1–Cl7_Å": 4.14, "bonded": "Al to 1 Al; Cl to 1 Al (×4); Ni to 4 Al and 1 Ni"}, "top": {"eV_against_the_top_on_the_structures_mesh": 0.0, "parting_Ni5–Cl7_Å": 2.96, "forming_Al1–Cl7_Å": 3.59, "bonded": "Al to 1 Al; Cl to 1 Al (×4); Ni to 4 Al and 1 Ni"}, "after": {"eV_against_the_top_on_the_structures_mesh": -0.27, "parting_Ni5–Cl7_Å": 4.2, "forming_Al1–Cl7_Å": 2.52, "bonded": "Al to 1 Al; Cl to 1 Al (×4); Ni to 4 Al and 1 Ni"}}, "at_the_top": {"bonds_to_the_slab_Å": {"Al1–Al(s)": [2.58], "Cl2–Al(s)": [2.36], "Cl3–Al(s)": [2.35], "Ni5–Al(s)": [2.35, 2.38, 2.39, 2.39], "Ni5–Ni(s)": [2.63], "Cl6–Al(s)": [2.37], "Cl7–Al(s)": [2.28]}, "own_bonds_Å": {"Al1–Cl2": 2.42, "Al1–Cl3": 2.33, "Al1–Cl4": 2.11, "Ni5–Cl6": 2.23}, "bader_charge_e": -3.98, "bader_charges_e": {"Al1": 1.21, "Cl2": -0.86, "Cl3": -0.86, "Cl4": -0.79, "Ni5": -1.2, "Cl6": -0.68, "Cl7": -0.79}, "work_function_eV": {"clean": 4.22, "with_it": 5.2}, "d_band_centre_of_the_bonded_atoms_when_clean_eV": -1.98, "largest_move_of_a_slab_atom_Å": 0.13, "wavenumbers_cm-1": "78i 44 54 59 69 74 90 108 126 142 150 159 177 180 182 209 243 263 302 314 525", "structure_Å": "Al1 0.00 0.00 2.38; Cl2 -2.42 0.02 2.30; Cl3 -0.10 -2.32 2.31; Cl4 0.44 0.55 4.37; Ni5 2.32 4.60 1.21; Cl6 4.19 4.64 2.42; Cl7 -0.30 3.56 2.14; Al(s) 1.08 0.32 0.06; Al(s) -2.85 -0.54 0.05; Al(s) -0.45 -2.16 -0.01; Ni(s) 2.31 4.65 -1.41; Al(s) 0.29 4.23 0.03; Al(s) 1.86 6.62 0.04; Al(s) 4.33 5.01 0.08; Al(s) 2.68 2.62 -0.07"}}, "run_times": ["a search for a fragment's poses with the learned potential PET-MAD (88 atoms): 577 s on 16 vCPUs (AMD EPYC).", "a search for a step's saddles with the learned potential PET-MAD (91 atoms): 2,517 s on 16 vCPUs (Intel Xeon).", "rev-vdW-DF2 search for a saddle and its ends in our DFT code, with the learned potential PET-MAD choosing the steps, 2 runs (91 atoms): 443 to 709 s each on 16 vCPUs (AMD EPYC, Intel Xeon).", "rev-vdW-DF2 relaxation of a slab in our DFT code (84 atoms): 53 s on 16 vCPUs (Intel Xeon).", "rev-vdW-DF2 single point on a slab in our DFT code, with a search for lower electronic states, 3 runs (84 to 91 atoms): 37 to 316 s each on 16 vCPUs (AMD EPYC, Intel Xeon).", "r²SCAN+rVV10 single point on a slab in our DFT code, with a search for lower electronic states, 2 runs (84 to 91 atoms): 130 to 208 s each on 16 vCPUs (AMD EPYC, Intel Xeon).", "optB88-vdW single point on a slab in our DFT code, with a search for lower electronic states, 2 runs (84 to 91 atoms): 71 to 73 s each on 16 vCPUs (Intel Xeon).", "RPBE single point on a slab in our DFT code, with a search for lower electronic states, 2 runs (84 to 91 atoms): 44 to 47 s each on 16 vCPUs (Intel Xeon).", "searches for saddles and their ends with a learned potential, and not DFT (91 atoms): 7 s on one shared H100.", "rev-vdW-DF2 force constants of an adsorbate by finite differences in our DFT code, 2 runs (91 atoms): 342 to 369 s each on 16 vCPUs (AMD EPYC, Intel Xeon)."]}